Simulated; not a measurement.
{"material": "amorphous Ge₄₄Sb₂₀Te₃₀Se₆", "nominal_atomic_percent": {"Ge": 44.0, "Sb": 20.0, "Se": 6.0, "Te": 30.0}, "how_its_cells_were_made": "A learned potential (a NEP) cooled 6 melts of about 100 atoms (starting temperature 1200 K) at 0.7 K/ps, under 0.3 GPa, and another, PET-MAD, annealed them. VASP, in r²SCAN+rVV10 without spin, then relaxed each glass's atoms and volume at 0 K. The melts were cooled under a load, which was chosen to bring six trial glasses near their measured densities. So fast a quench leaves more disorder than a real glass has, and the composition may really crystallise or unmix.", "cell": "Number 2 of 6. One cell's values scatter about the glass's.", "atoms_in_the_cell": {"Ge": 44, "Sb": 20, "Se": 6, "Te": 30}, "structure": {"method": "A learned potential's quench, last relaxed in r²SCAN+rVV10 by our DFT code.", "cubic_cell_side_angstrom": 14.352, "positions_angstrom": {"Ge": [[1.74, 5.64, 12.6], [2.96, 1.62, 12.07], [11.84, 0.63, 2.65], [4.26, 2.0, 8.29], [10.12, 11.22, 3.28], [6.79, 6.11, 11.32], [11.98, 6.67, 10.24], [4.85, 0.62, 4.33], [12.17, 12.57, 3.22], [13.73, 11.02, 2.08], [12.39, 9.63, 0.5], [9.39, 6.42, 3.3], [7.04, 13.44, 8.1], [10.26, 1.98, 13.81], [9.02, 4.22, 2.15], [4.56, 9.72, 5.08], [0.49, 12.58, 0.56], [6.56, 12.36, 13.78], [4.09, 8.72, 7.29], [12.52, 7.31, 1.13], [11.69, 7.38, 3.54], [13.06, 12.47, 5.47], [10.77, 9.37, 4.77], [0.02, 8.94, 5.75], [4.9, 2.29, 10.7], [11.75, 4.35, 11.3], [12.84, 9.9, 12.43], [2.25, 8.19, 2.64], [6.2, 2.16, 2.91], [4.1, 12.97, 2.94], [12.4, 10.3, 6.38], [4.77, 6.35, 7.93], [13.01, 10.22, 8.82], [8.34, 2.98, 12.72], [0.38, 6.34, 0.42], [2.92, 11.47, 4.53], [1.01, 10.04, 3.77], [2.69, 11.95, 11.01], [4.75, 4.67, 11.22], [2.77, 13.44, 0.85], [5.07, 0.04, 6.77], [10.91, 14.25, 8.92], [0.44, 13.78, 6.79], [3.5, 4.26, 5.03]], "Sb": [[13.56, 6.38, 5.21], [9.17, 0.17, 1.13], [2.92, 6.16, 9.83], [7.04, 0.93, 11.6], [13.23, 0.34, 0.31], [11.41, 3.75, 1.08], [13.45, 2.07, 6.06], [9.26, 8.31, 6.7], [9.77, 12.81, 13.24], [11.72, 0.37, 12.24], [3.13, 1.7, 0.4], [10.2, 4.32, 7.25], [9.81, 10.34, 0.77], [5.9, 7.9, 13.32], [5.93, 9.64, 9.27], [0.42, 2.77, 0.38], [11.0, 10.74, 10.62], [7.97, 12.61, 3.98], [1.6, 2.3, 8.53], [11.67, 6.81, 7.53]], "Se": [[2.89, 1.85, 4.9], [8.41, 2.47, 3.74], [3.94, 4.87, 13.49], [1.95, 14.29, 10.72], [8.24, 6.27, 5.42], [6.9, 6.89, 8.98]], "Te": [[1.53, 9.03, 7.95], [5.55, 12.49, 10.05], [1.85, 8.56, 0.08], [5.53, 3.93, 6.93], [11.44, 3.75, 4.79], [3.88, 11.7, 13.54], [6.32, 0.8, 0.55], [14.08, 7.84, 11.32], [6.8, 10.75, 5.87], [12.05, 2.88, 8.94], [11.31, 0.06, 6.17], [7.48, 10.04, 12.54], [1.33, 4.91, 7.68], [7.25, 4.49, 0.2], [0.14, 11.95, 12.38], [4.75, 7.91, 3.25], [0.02, 1.22, 3.46], [8.12, 8.2, 1.93], [9.93, 8.18, 10.95], [8.14, 1.37, 8.96], [10.82, 6.08, 13.91], [5.06, 4.45, 2.83], [3.05, 12.55, 7.02], [9.25, 12.01, 7.83], [0.76, 3.14, 11.75], [9.02, 4.54, 10.73], [6.16, 11.41, 2.08], [1.29, 5.73, 2.88], [13.64, 12.87, 9.07], [4.05, 8.68, 11.23]]}}, "density": {"method": "The volume that VASP's r²SCAN+rVV10 gave after the learned potential's quench.", "known_error": "It was about 4% under the measured density in 32 chalcogenide glasses and films.", "g_per_cm3": 5.58}, "thermal_conductivity": {"method": "Calculated by the harmonic theory of Allen and Feldman, in r²SCAN+rVV10 without spin, by our plane-wave PAW DFT code. That relaxed the cell's atoms again at its volume, to 0.003 eV/Å, and found its force constants by perturbation theory, at 300 eV and Γ. They were interpolated to 4×4×4 wavevectors. The long-ranged forces of the Born charges are left out in this cell, where the filled and empty levels at that k-point, which may be a defect's, lie within 0.5 eV, and the levels there are smeared by 0.05 eV. A mode's diffusivity sums its couplings to the others by the heat flux, and we gave that sum's delta function a Gaussian's standard deviation of 0.36 meV, which is four spacings of the lower half of the modes. The modes have Bose–Einstein statistics, and the structure is frozen at every temperature. Anharmonicity, the long free paths of sound waves, any electrons' heat and a film's interfaces are left out.", "known_error": "It usually reads low, and it failed its check on changes. For about 35 chalcogenide glasses and films at room temperature, it gave a median of about 0.75 of the measured value, and 0.6 to 1.15 for eight in ten. Most bulk selenides read about 0.7, as did Ge₂Sb₂Te₅, the best-measured film, while one laboratory's films and two Te-rich glasses mostly read high. It followed the changes among bulk Ge–Ga–Se glasses, but among like tellurides it did worse than assuming none. Other temperatures are unchecked, and many such glasses soften or crystallise below 600 K.", "at_300_k_w_per_m_k": 0.182, "along_x_y_and_z_at_300_k_w_per_m_k": [0.172, 0.189, 0.184], "by_temperature_w_per_m_k": {"100 K": 0.167, "150 K": 0.176, "200 K": 0.179, "250 K": 0.181, "300 K": 0.182, "400 K": 0.183, "500 K": 0.183, "600 K": 0.183}}, "run_times": ["r²SCAN+rVV10 relaxation, perturbation theory and Allen–Feldman sums in our DFT code (100 atoms): 1,084 s on 16 vCPUs (AMD EPYC)."]}